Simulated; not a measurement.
{"formula": "La3Si6N11", "space_group": "P4bm", "property": "effective masses", "method": {"name": "r²SCAN without spin–orbit coupling or phonons, as the bare bands' conductivity masses, averaged over each edge's carriers at 300 K", "program": "The DFT code and BoltzTraP2 26.3.1", "known_error": "In our tests against HSE06 with spin–orbit coupling, r²SCAN's mean masses were 8% off for the electrons of 12 semiconductors and 13% off for the holes of nine, which were mostly too light."}, "notes": ["A carrier's mass is the harmonic mean over directions.", "The distance to the next band is the least at one k-point, among the states within 0.1 eV of the edge.", "Coordinates of k are in the reciprocal axes of the conventional cell.", "The remaining notes are on the crystal's structure and ground state.", "The gap in r²SCAN is typically 20 to 30% too narrow, by our tests."], "structure": {"cell": {"a": 10.197, "c": 4.85}, "sites": [["La", "2a", 0, 0, 0], ["La", "4c", 0.181, 0.681, 0.0132], ["Si", "4c", 0.3833, 0.8833, 0.0442], ["Si", "8d", 0.0783, 0.2094, 0.5344], ["N", "2b", 0.5, 0, 0.0696], ["N", "4c", 0.3463, 0.8463, 0.6981], ["N", "8d", 0.0744, 0.233, 0.1817], ["N", "8d", 0.0799, 0.822, 0.6406]], "relaxed_in": "r²SCAN", "starting_structure": "a measured one from the Crystallography Open Database"}, "values": {"electron_mass_mₑ": 2.6, "electron_masses_by_direction_mₑ": {"in the ab plane": 1.8, "along c": 31}, "electron_density_of_states_mass_mₑ": 5.8, "effective_density_of_conduction_states_at_300_K_per_cm3": 3.5e+20, "conduction_bottom_at": "near k = (0, 0, 0.36)", "distance_to_the_next_conduction_band_eV": 0.0, "hole_mass_mₑ": 1.6, "hole_masses_by_direction_mₑ": {"in the ab plane": 2.0, "along c": 1.2}, "hole_density_of_states_mass_mₑ": 1.6, "effective_density_of_valence_states_at_300_K_per_cm3": 5.1e+19, "valence_top_at": "Z", "distance_to_the_next_valence_band_eV": 0.12}, "ground_state": {"method": "r²SCAN", "program": "dft", "energy_above_hull_meV_per_atom": 0, "magnetic_order": "none"}, "notes_on_the_results": {"notes": ["The conduction band comes within 0.02 eV of its bottom at Z too."]}, "run_times": {"this_property": ["r²SCAN single point with band energies, 5 runs (40 atoms, 24 k-points): from 24 s (bands at 21 k-points) to 2.9 min (bands at 320 k-points) on 16 vCPUs (AMD EPYC), summing to 7.6 min.", "r²SCAN single point with band energies (40 atoms, 24 k-points, bands at 1 k-point): 22 s on 4 vCPUs (AMD EPYC).", "BoltzTraP2, band interpolation and Boltzmann transport (40 atoms, 12 bands, 341 irreducible k-points): 5 s on 4 vCPUs (AMD EPYC).", "Together these used 2.1 vCPU-hours."]}}